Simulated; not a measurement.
{"formula": "PuI2Cl", "space_group": "Immm", "property": "electric field gradients and quadrupole couplings", "method": {"name": "r²SCAN+rVV10", "program": "dft", "known_error": "In our tests on 74 crystals, none a known magnet or with a U, 83 quadrupole couplings lay typically 10% from the measured ones, but small ones can be far off, and in four salts with nearly degenerate d orbitals Fe's Mössbauer splittings were mostly 1.6 to 3 times too large."}, "notes": ["The gradients are for atoms at rest. Vzz is the tensor's principal value of largest size. A coupling is the size of eQVzz/h, for the isotope's tabulated quadrupole moment Q (Stone, IAEA, INDC(NDS)-0833, 2021).", "Spin–orbit coupling is left out, which can move the gradients at and beside Pu and I. In our tests it moved some heavy elements' by next to nothing, and Bi's in Bi₂Se₃ by over half.", "The gradients are those of the magnetic state, whose order, uneven filling of the orbitals or slight distortion can give a site a gradient or an asymmetry that the structure's symmetry forbids. Where it makes a site's atoms differ, the largest is given. An NQR line leaves out the hyperfine field of that order, which would split it.", "The remaining notes are on the crystal's structure and ground state.", "A partly filled 5f shell has several states in r²SCAN, and a calculation can end in one that is up to 0.1 eV per atom above the lowest, with another gap and another ranking of the magnetic orders.", "r²SCAN puts the filled 5f levels of plutonium too high and the empty ones too low, so the real gap may be much wider than r²SCAN's, as it was by 1.5 to 2 eV in our tests of three dioxides.", "With spin–orbit coupling a gap in r²SCAN+rVV10 is usually too narrow, so it needn't be nearer the real one than the gap without.", "r²SCAN+rVV10 can choose the wrong magnetic order, or give one to a crystal that really has none."], "caution": "The crystal's structure or ground state is in some doubt; see the notes after the results.", "values": {"sites": {"Pu": {"Vzz_1e21_V_per_m2": null}, "I": {"Vzz_1e21_V_per_m2": -18.3, "asymmetry": 0.18, "isotope": "127I", "quadrupole_coupling_size_MHz": 304, "highest_NQR_line_MHz": 90.8}, "Cl": {"Vzz_1e21_V_per_m2": 5.06, "asymmetry": 0.04, "Vzz_axis": "along b (towards a neighbouring Pu)", "isotope": "35Cl", "quadrupole_coupling_size_MHz": 10.0, "highest_NQR_line_MHz": 5.0}}}, "structure": {"cell": {"a": 4.47, "b": 5.451, "c": 13.178}, "sites": [["Pu", "2a", 0, 0, 0], ["I", "4j", 0.5, 0, 0.1624], ["Cl", "2d", 0.5, 0, 0.5]], "relaxed_in": "r²SCAN+rVV10", "starting_structure": "a calculated one from the Alexandria database"}, "ground_state": {"method": "r²SCAN+rVV10", "program": "dft", "energy_above_hull_meV_per_atom": 56, "magnetic_order": "ferromagnetic", "kind_of_order_is_decided_in_this_method": false}, "notes_on_the_results": {"notes": ["In 10²¹ V/m², Vzz comes out as −7.42 (asymmetry 0.69) at Pu. That isn't given as a value, since the f shell may be partly filled, and this calculation can't be relied on for which of its orbitals are filled.", "By Löwdin's projections, Cl's p orbital along the axis of Vzz holds 1.74 electrons, and the two across it 1.82 each on average. These counts move charge from anions to cations, so they compare only between sites with like neighbours, and to about 0.03 electron. In our tests an imbalance of under 0.2 electron followed the gradient poorly.", "The remaining notes are on the crystal's structure and ground state.", "The crystal's relaxation moved far from the starting structure.", "The crystal's relaxation began in space group C2/m with 4 atoms in the primitive cell, and ended within 0.03 Å of the higher symmetry of space group Immm.", "The ground state's moments on plutonium are the spins alone, without the orbital moments that spin–orbit coupling brings. The real moments on plutonium, and their order, may be quite different, or they may vanish.", "The magnetic order is undecided, since the lowest states are too close to rank with confidence."]}, "run_times": {"this_property": ["r²SCAN+rVV10 single point with electric field gradients (4 atoms, 288 k-points, spin-polarised): 2.2 min on 4 vCPUs (Intel Xeon).", "r²SCAN+rVV10 single point (4 atoms, 288 k-points, spin-polarised): 2.1 min on 4 vCPUs (Intel Xeon).", "Together these used 17 vCPU-minutes."]}}